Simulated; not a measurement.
{"formula": "FeNi14As", "space_group": "P4/mmm", "property": "magnetic ground state among collinear orders", "method": {"name": "r²SCAN", "program": "dft", "known_error": "On metals of V to Ni other than oxides and halides in our tests, it told rightly whether a magnet has a net moment or is an antiferromagnet in 82 of 96, made strong magnets' net moments 14% too large on average, and gave moments to 13 of 22 that have no magnetic order. Its competing phases and elements may have used any of our builds. Put on one zero, their energies agreed within 0.13 meV per atom in nine of ten, but about one magnetic run in fifty ended in another state."}, "notes": ["The moments are spins alone, and a site's is that within a sphere whose radius is about 0.4 of its atom's shortest bond.", "A label such as Ni1 counts that element's sites, in the structure's order.", "Moments that are too large can reverse the polarisation's sign, as they do in iron.", "r²SCAN puts the magnetic metals Cr, Fe and Co too low in energy beside many of their compounds, so one that has been made can seem unstable, most of all where that element is among its competing phases.", "In our tests r²SCAN made most magnetic metals' net moments too large, a few by over half. A weak moment can be several times too large, and even a large one may not be real."], "caution": "Some of these results are doubtful; see the notes after them.", "structure": {"cell": {"a": 4.972, "c": 6.973}, "sites": [["Fe", "1a", 0, 0, 0], ["Ni", "1b", 0, 0, 0.5], ["Ni", "1d", 0.5, 0.5, 0.5], ["Ni", "2e", 0, 0.5, 0.5], ["Ni", "2f", 0, 0.5, 0], ["Ni", "8r", 0.2489, 0.2489, 0.2527], ["As", "1c", 0.5, 0.5, 0]], "relaxed_in": "r²SCAN", "starting_structure": "a calculated one from the Alexandria database"}, "values": {"magnetic_order": "ferromagnetic", "kind_of_order_is_decided_in_this_method": true, "net_moment_μB_per_formula_unit": 12.07, "magnetisation_T": 0.82, "site_moments_μB": {"Fe": 3.15, "Ni1": 0.74, "Ni2": 0.74, "Ni3": 0.81, "Ni4": 0.59, "Ni5": 0.69, "As": 0.04}, "spin_polarisation_at_fermi_level_percent": -71, "list_of_orders": [{"order": "parallel spins", "energy_meV_per_magnetic_atom": 0}, {"order": "spins opposed in none of the Fe–Fe pairs at 4.97 Å and half at 6.97 Å", "energy_meV_per_magnetic_atom": 15.1}, {"order": "spins opposed in none of the Fe–Fe pairs at 4.97 Å and all at 6.97 Å", "energy_meV_per_magnetic_atom": 31}, {"order": "spins opposed in half of the Fe–Fe pairs at 4.97 Å and none at 6.97 Å", "energy_meV_per_magnetic_atom": 36}, {"order": "spins opposed in all of the Fe–Fe pairs at 4.97 Å and none at 6.97 Å", "energy_meV_per_magnetic_atom": 62}]}, "ground_state": {"method": "r²SCAN", "program": "dft", "energy_above_hull_meV_per_atom": 42}, "notes_on_the_results": {"notes": ["By their coarse meshes of k-points, the list's energies can be several meV off.", "The polarisation is averaged over about 0.1 eV, and is negative since it favours the minority spin.", "This is the lowest state found from nine collinear starts. The list's distances and energies, per Fe or Ni atom, are from rougher runs with fewer k-points, on the structure relaxed from parallel spins. With the two compared states relaxed and with the full k-points, the best other state of short period (spins opposed in none of the pairs at 4.97 Å and all at 6.97 Å) lies 30 meV per Fe or Ni atom higher. An order that turns over less often, as with two layers up and two down, or unevenly, as with one spin in four, lies closer to parallel spins, at +14.3 meV per Fe or Ni atom with the full k-points, but isn't counted as the best other state. The list leaves out further states, from +48 up."]}}